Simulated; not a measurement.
{"material": "amorphous Ge₂₅Se₆₀Te₁₅", "nominal_atomic_percent": {"Ge": 25.0, "Se": 60.0, "Te": 15.0}, "how_its_cells_were_made": "A learned potential (a NEP) cooled 6 melts of about 100 atoms (starting temperature 1200 K) at 0.7 K/ps, under 0.3 GPa, and another, PET-MAD, annealed them. VASP, in r²SCAN+rVV10 without spin, then relaxed each glass's atoms and volume at 0 K. The melts were cooled under a load, which was chosen to bring six trial glasses near their measured densities. So fast a quench leaves more disorder than a real glass has, and the composition may really crystallise or unmix.", "cells": 6, "density": {"method": "The volume that VASP's r²SCAN+rVV10 gave after the learned potential's quench.", "known_error": "It was about 4% under the measured density in 32 chalcogenide glasses and films.", "g_per_cm3": 4.4}, "thermal_conductivity": {"method": "Calculated by the harmonic theory of Allen and Feldman, in r²SCAN+rVV10 without spin, by our plane-wave PAW DFT code. That relaxed each cell's atoms again at its volume, to 0.003 eV/Å, and found its force constants by perturbation theory, at 300 eV and Γ. They were interpolated to 4×4×4 wavevectors, with the long-ranged forces of the Born charges. A mode's diffusivity sums its couplings to the others by the heat flux, and we gave that sum's delta function a Gaussian's standard deviation of 0.36 to 0.37 meV, which is four spacings of the lower half of the modes. The modes have Bose–Einstein statistics, and the structure is frozen at every temperature. Anharmonicity, the long free paths of sound waves, any electrons' heat and a film's interfaces are left out.", "known_error": "It usually reads low, and it failed its check on changes. For about 35 chalcogenide glasses and films at room temperature, it gave a median of about 0.75 of the measured value, and 0.6 to 1.15 for eight in ten. Most bulk selenides read about 0.7, as did Ge₂Sb₂Te₅, the best-measured film, while one laboratory's films and two Te-rich glasses mostly read high. It followed the changes among bulk Ge–Ga–Se glasses, but among like tellurides it did worse than assuming none. Other temperatures are unchecked, and many such glasses soften or crystallise below 600 K.", "numerical_tests": "In tests on about ten chalcogenide cells, another k-point moved the value at 300 K by up to 4%, and the recommended 500 eV by about 1% at most. Leaving out the Born charges' forces lowered it by 2 to 6%. VASP's force constants, with our own sum, gave 7% more in one cell. Twice the atoms moved GeSe₂'s by −1 ± 3%.", "cautions": ["Some of these results are doubtful; see the notes after them."], "at_300_k_w_per_m_k": 0.133, "its_standard_error_over_the_cells": 0.004, "by_cell_at_300_k_w_per_m_k": {"1": 0.144, "2": 0.14, "3": 0.114, "4": 0.128, "5": 0.139, "6": 0.131}, "thermal_diffusivity_at_300_k_mm2_per_s": 0.108, "by_temperature_w_per_m_k": {"100 K": 0.12, "150 K": 0.127, "200 K": 0.13, "250 K": 0.132, "300 K": 0.133, "400 K": 0.134, "500 K": 0.134, "600 K": 0.135}, "notes_on_the_results": {"cautions": ["In cell 3, some interpolated modes away from Γ are imaginary, and are left out."]}}, "minimum_thermal_conductivity": {"method": "Cahill and Pohl's formula, for comparison, with the speeds of sound from Voigt's averages of VASP's r²SCAN+rVV10 elastic constants. For those a learned potential proposed how the ions follow a strain.", "known_error": "It reads high. For about 35 chalcogenides, the value at 300 K was a median 1.3 times the measured one, and 1.1 to 2.1 for eight in ten. Such cells' Young's moduli average about 14% under the measured ones, so the speeds are probably a little low.", "longitudinal_and_transverse_speeds_km_per_s": [2.08, 1.14], "at_300_k_w_per_m_k": 0.24, "at_high_temperature_w_per_m_k": 0.24}, "thermodynamics": {"method": "Our harmonic sums over the same r²SCAN+rVV10 modes of our DFT code, at constant volume.", "known_error": "They weren't checked against measurements. They leave out anharmonicity, expansion, the glass transition and the configurational entropy.", "heat_capacity_j_per_g_k": {"100 K": 0.205, "150 K": 0.243, "200 K": 0.263, "250 K": 0.273, "300 K": 0.279, "400 K": 0.286, "500 K": 0.289, "600 K": 0.291}, "vibrational_entropy_at_300_k_j_per_k_and_mole_of_atoms": 42.0, "zero_point_energy_mev_per_atom": 26.6}, "vibrations": {"method": "Our sums over the same harmonic r²SCAN+rVV10 modes and Allen–Feldman diffusivities of our DFT code, with the cells pooled. A participation ratio is 1 where all atoms share a mode's energy equally.", "known_error": "They weren't checked against measurements. In four cells of various glasses, VASP's wavenumbers agreed within about 5 cm⁻¹ (root mean square). So small a cell describes the lowest band poorly, and overstates a localised mode's participation ratio.", "columns": ["per cent of the modes", "their mean diffusivity in mm²/s", "per cent of the conductivity at 300 K", "their mean participation ratio at Γ", "per cent of the infrared intensity at Γ, by the Born charges of every cell"], "by_wavenumber_per_cm": {"0 to 20": [3.2, 0.413, 13.0, 0.34, 0.2], "20 to 40": [9.1, 0.262, 23.3, 0.42, 0.9], "40 to 60": [10.8, 0.194, 20.2, 0.42, 1.8], "60 to 80": [11.4, 0.146, 16.2, 0.43, 3.0], "80 to 100": [11.0, 0.107, 11.4, 0.41, 4.3], "100 to 120": [7.7, 0.071, 5.3, 0.32, 3.4], "120 to 140": [4.4, 0.044, 1.8, 0.25, 1.6], "140 to 160": [1.7, 0.015, 0.2, 0.12, 1.0], "160 to 180": [2.6, 0.007, 0.2, 0.08, 2.2], "180 to 200": [5.8, 0.015, 0.8, 0.11, 4.5], "200 to 220": [5.2, 0.012, 0.6, 0.09, 5.8], "220 to 240": [4.4, 0.007, 0.3, 0.06, 7.7], "240 to 260": [5.5, 0.042, 2.0, 0.14, 26.7], "260 to 280": [5.8, 0.043, 2.1, 0.18, 17.2], "280 to 300": [6.2, 0.033, 1.7, 0.16, 11.4], "300 to 320": [4.5, 0.023, 0.8, 0.12, 7.7], "320 to 340": [0.5, 0.004, 0.0, 0.07, 0.4], "340 to 360": [0.1, 0.002, 0.0, 0.02, 0.4]}}, "dielectric_response": {"method": "Perturbation theory in r²SCAN+rVV10 by our DFT code, on one shifted k-point, with the ions' part from the harmonic modes at Γ. One soft mode can dominate that part in a cell, so these are medians over every cell.", "known_error": "These weren't checked against measurements, and defect levels in a quenched cell's gap can inflate them. In 99 chalcogenide cells the electronic constant was a median 6% above that of a method in VASP, and the static one 9%. In cells 1 and 2, the program warned that the k-points may be too few for this response.", "electronic_dielectric_constant": 7.46, "static_dielectric_constant": 11.2, "mean_born_charges_e": {"Ge": 2.4, "Se": -1.08, "Te": 0.42}}, "run_times": ["r²SCAN+rVV10 relaxation, perturbation theory with a field and Allen–Feldman sums in our DFT code, 6 runs (100 atoms): 1,115 to 3,055 s each on 16 vCPUs (AMD EPYC)."]}